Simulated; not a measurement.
{"formula": "FePO4", "space_group": "P2_1/c", "property": "lattice thermal conductivity", "of": {"temperature_K": 600}, "method": {"name": "the phonons' Boltzmann equation with three-phonon, four-phonon and isotope scattering but none by spins, and wave-like tunnelling between branches, on forces from r²SCAN+U", "program": "The DFT code, phono3py 4.13 and FourPhonon 1.3, with our own scripts for the force constants", "known_error": "In our tests near 300 K, some in PBEsol, crystals that were too anharmonic for this method or had imaginary modes came out at 0.3 to 4 times the measured value."}, "notes": ["The forces are those of the antiferromagnetic state that was calculated, at 0 K. Heat that the spins carry is left out, and so is their scattering of phonons. That scattering would lower the lattice's part, above all where the spins are disordered. In our test at 300 K, MnF₂, MnO and MnTe, and NiO and Fe₂O₃ with a U, came out at 0.7 to 1.4 times their measured conductivities, but Cr₂O₃ at 3.4 times.", "An element's sites are numbered in the order in which the structure lists them.", "Wavevectors q are in the reciprocal axes of the conventional cell.", "The remaining notes are on the crystal's structure and ground state.", "A real form can lie above another if it is made at high pressure or temperature. DFT can also misrank two forms, as r²SCAN puts rutile above anatase, and hcp Co above bcc.", "In our tests on oxides, the gap in r²SCAN with a U missed measured ones by 0.5 eV on average, and was about as often too wide as too narrow.", "r²SCAN+U can choose the wrong magnetic order, or give one to a crystal that really has none."], "caution": "Some of these results are doubtful; see the notes after them.", "values": {"conductivity_W_per_m_K": null}, "structure": {"cell": {"a": 5.546, "b": 7.476, "c": 9.274, "beta": 120.07}, "sites": [["Fe", "4e", 0.1715, 0.1919, 0.0603], ["P", "4e", 0.1852, 0.5435, 0.2715], ["O", "4e", 0.0138, 0.1395, 0.3891], ["O", "4e", 0.0462, 0.5253, 0.3829], ["O", "4e", 0.2455, 0.145, 0.737], ["O", "4e", 0.4527, 0.6505, 0.3716]], "relaxed_in": "r²SCAN+U (U = 2.5 eV on Fe)", "starting_structure": "a measured one from the Crystallography Open Database"}, "ground_state": {"method": "r²SCAN+U", "program": "dft", "energy_above_hull_meV_per_atom": 11, "magnetic_order": "antiferromagnetic"}, "notes_on_the_results": {"notes": ["The conductivity isn't settled, since at 600 K the calculated widths of its phonons are on average 8.6% of their frequencies, and we trust this perturbation theory only up to 8%. Without four-phonon scattering, whose calculated rates are unsure once they are so high, the mean width would be 4.6%. The fitted force constants give no imaginary phonon.", "The solution itself came to 1.31 W/(m K), as a mean over directions. That and the figures below may be far off, and count as no values. In our tests, crystals that were too anharmonic mostly came out at 0.4 to 0.9 times their measured conductivities, but CuI at 4 times. The force constants were fitted to the forces in 36 randomly displaced supercells, with Born charges found by perturbation theory with PBEsol+U, on the crystal as relaxed in that, with a U of 3.5 eV on Fe.", "By direction, the solution came to 1.28 W/(m K) along a, 1.33 along b and 1.48 along c, and its principal values are 1.10, 1.33 and 1.49. The lowest lies 12° from the normal to b and c.", "The heat capacity is 2.58 MJ/(m³ K). In displacements as large as classical thermal motion's, the cubic forces are 19% of the harmonic ones. The strongest bonds set that figure, which says little of a loosely held atom. Over all the modes, most of which carry little heat, the phonons' widths are on average 8.6% of their frequencies, and would be 4.6% without four-phonon scattering. Four-phonon collisions make 44% of the scattering of those that carry the heat.", "Half of the heat is carried by phonons below 54 cm⁻¹, and nine tenths below 314, in a spectrum that reaches 1224 and whose widest gap runs from 647 to 880. Half is carried by free paths of over 7.3 nm, in modes that hold 0.49% of the heat capacity. Half is carried by phonons that are faster than 2.8 km/s, and half by those that live longer than 2.2 ps. These medians follow whichever modes still carry the heat, so more scattering can raise them.", "By frequency, in steps of 100 cm⁻¹ from zero, the shares of the heat are 73, 12, 4, 4, 1 and 1%, with 5% above 600. By branch, counted from the lowest at each wavevector, the first 6 carry 25, 30, 16, 2, 1 and 1%, and the other 66 together 26%.", "These are the 8 modes with the largest shares of the heat on this mesh of 315 wavevectors, each with its number of equivalent wavevectors, its frequency, speed and lifetime, and their joint share: branch 2 at q = (1/9, 0, 0), ×2, 25 cm⁻¹, 3.1 km/s, 20 ps, 4.2%; branch 3 at q = (0, 0, 1/5), ×2, 54 cm⁻¹, 6.6 km/s, 3.5 ps, 3.5%; branch 2 at q = (0, 1/7, 1/5), ×4, 38 cm⁻¹, 3.5 km/s, 6.8 ps, 3.0%; branch 2 at q = (0, 1/7, 0), ×2, 28 cm⁻¹, 4.2 km/s, 8.1 ps, 2.6%; branch 2 at q = (1/9, 1/7, −1/5), ×4, 35 cm⁻¹, 3.4 km/s, 6.5 ps, 2.6%; branch 1 at q = (1/9, 1/7, 0), ×4, 27 cm⁻¹, 2.7 km/s, 9.2 ps, 2.4%; branch 2 at q = (1/9, 1/7, 0), ×4, 35 cm⁻¹, 3.8 km/s, 4.8 ps, 2.4%; branch 2 at q = (1/9, 0, −1/5), ×2, 31 cm⁻¹, 3.9 km/s, 7.1 ps, 2.3%. The modes nearest Γ also stand for the longer waves that the mesh misses, so their shares, and those of the lowest frequencies, depend on the mesh. The four-phonon rates are sampled at random, so the lifetime and share of a mode that is scattered mostly that way can be far off.", "It would be 59% higher without four-phonon scattering, the same with one isotope of each element, and the same by relaxation times, which treat every collision as resisting the flow. Tunnelling between modes gives 47% of it, or 0.61 W/(m K), which is left out of the shares of the heat above. Our own correction for the longest sound waves, which phono3py's mesh samples poorly, gives 9% of the conductivity. In grains of 100 nm, whose walls scatter every phonon, it is 1.22 W/(m K), or 93% as much. Of the heat in those grains, tunnelling aside, half is carried below 59 cm⁻¹ and nine tenths below 348, and the lowest three branches carry 67%. With the bulk crystal's tunnelling, the conductivity within such a grain is 1.19 W/(m K) along a, 1.25 along b and 1.38 along c. Tunnelling isn't calculated again for the mean values without four-phonon scattering, with one isotope of each element and in grains, but is held at 0.61 W/(m K).", "By the fitted force constants, the lowest optical mode at Γ is 89 cm⁻¹, with 67% of its kinetic energy on O (38% on O1 and 22% on O4), 17% on P and 16% on Fe; and the lowest mode of the waves that double the cell, at q = (1/2, 0, 0), is 50 cm⁻¹, with 56% of its kinetic energy on O (24% on O1 and 18% on O2), 33% on Fe and 11% on P.", "At 600 K its phonons are strongly damped. Heat then also shifts their frequencies, which is left out, and can change the value by a third or more.", "A separate calculation of its harmonic spectrum, by frozen waves, found no imaginary mode at its own wavevectors.", "The remaining notes are on the crystal's structure and ground state.", "The crystal lies 11 meV per atom above another structure of this formula, one from the Materials Project in space group P-1."]}, "run_times": {"this_property": ["Drawing of randomly displaced supercells: 5 s on 4 vCPUs (AMD EPYC).", "r²SCAN+U single point, 40 runs (spin-polarised): from 33 s (144 atoms, 2 k-points) to 3.4 min (240 atoms, 4 k-points) on 16 vCPUs (AMD EPYC), summing to 44 min.", "PBEsol+U single point, 2 runs (48 atoms, spin-polarised): 16 s (18 k-points) and 45 s (64 k-points) on 16 vCPUs (AMD EPYC).", "PBEsol+U relaxation (48 atoms, 18 k-points, spin-polarised, 6 steps): 24 s on 16 vCPUs (AMD EPYC).", "PBEsol+U single point with band energies, 2 runs (48 atoms, 64 k-points, spin-polarised): 68 s (bands at 35 k-points) and 82 s (bands at 70 k-points) on 16 vCPUs (AMD EPYC).", "PBEsol+U DFPT permittivity and Born charges with their ground state (48 atoms, 24 k-points, 32-point k-mesh for the field's response in a reduced basis, spin-polarised): 11 min on 32 vCPUs (AMD EPYC).", "phono3py and FourPhonon, phonon Boltzmann transport with three-phonon scattering and randomly sampled four-phonon processes, after a fit of force constants to given forces (24 atoms, 315 three-phonon q-points): 11 min on 16 vCPUs (AMD EPYC).", "Together these used 22 vCPU-hours."]}}